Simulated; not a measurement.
{"material": "amorphous SiO₂/largely crystalline HfO₂ with an oxide layer of Sm, at 3.6×10¹⁴ cations/cm²", "family": "thinner and thicker dipole layers between amorphous silica and largely crystalline hafnia", "design": {"dopant": "Sm", "codopant": null, "share": 50, "cations": 4}, "added_cations_1e14_per_cm2": {"Sm": 3.63}, "method": "Learned potentials made this structure. NEP89 quenched the two films, and PET-MAD relaxed them, and then, with every mass set to 25 u, melted the middle of the stack at 5000 K, held it at 3200 K for 4.5 ps, cooled it to 1400 K in 9 ps and then to 100 K, and relaxed it. r²SCAN in our DFT code at 500 eV (PAW, Γ point, dipole correction) then relaxed it for up to 12 steps, towards 0.12 eV/Å. Atoms tagged 0 stayed where the potentials put them, and those tagged 2 moved as one body. The undoped stacks' and crystalline oxides' values were calculated beforehand in our DFT code, with the same PAW files. A threshold shift is the vacuum step of a blank, which is the same stack with a layer of HfO₂, less this stack's. The learned potential is poor for open 4f shells, so it melted Y in place of Sm, and only the DFT relaxation tells the two apart. There Sm is trivalent, with its 4f electrons held in the core, so their levels are left out of the gap. The blank's layer has as many cations as this one. What HSE06 adds to the blank is taken from a blank with eight. No cell was tested for whether bonds still join the silica to the hafnia.", "check_against_measurements": "At this dose the method failed its check. With La, Al and Y, mean shifts from the blank were 0.165 V off, where predicting no shift gives 0.166, though the three came out in the measured order. From the stack with no layer, which wasn't the check's zero, they were 0.05 V off. The measured values were interpolated or scaled from other doses, and the other elements and quantities are unchecked at this one. No measured shift was compared for Sm.", "limits": "There is no silicon channel, gate metal or fixed charge, and the layer was put at the interface by hand. The potentials have no explicit long-range electrostatics. PET-MAD's energies favour large dipoles more than r²SCAN's do, so it probably exaggerates differences between layers. The slab's free faces can set its gap. The melt's height is fixed by an assumed volume for each oxide, which the added thickness mostly repeats.", "note": "This is one small glass. Its step scatters from glass to glass by 0.6 to 1.2 V, depending on the layer, so only the mean of many is a prediction. A state's shares are as our DFT code divides it among the atoms, and another division would give other shares.", "caution": "Some of these results are doubtful; see the notes after them.", "zero_of_the_shifts": "The blank only adds HfO₂ to HfO₂, which should shift nothing, yet its vacuum step lies 0.21 ± 0.05 V from that of the stack with no layer, for an unknown cause. So the zero of these shifts is unsure by about that much, and those from the blank were mostly more negative than the measured ones.", "threshold_shift_of_all_cells_V": {"mean": -0.344, "standard_error": 0.074, "cells": 128, "mean_from_the_stack_with_no_layer": -0.13}, "r2SCAN": {"vacuum_step_hafnia_less_silica_eV": -0.425, "slab_gap_eV": 3.934, "highest_filled_state_shares": {"Si": 0.0, "O": 0.95, "Hf": 0.05, "Sm": 0.0}, "lowest_empty_state_shares": {"Si": 0.03, "O": 0.53, "Hf": 0.38, "Sm": 0.07}, "threshold_shift_V": -1.134, "largest_force_left_eV_per_angstrom": 0.119, "dopants": {"Sm": {"effective_coordination_number": 5.44, "oxygen_bond_angstrom": 2.325, "share_of_its_oxygens_on_Si": 0.43, "share_of_its_oxygens_on_Hf": 0.67}}, "Si_O_Si_bridges": 42, "oxygens_on_one_Si": 12, "O_O_bonds": 0}, "structure_from_the_learned_potentials": {"cell_angstrom": [10.5, 10.5, 28.0], "elements": "Si O Si O Si O Si Si O O O Si O Si O O O Si O O O O Si O Si O O O O Si O O O O O O Si Si Si Si Si O O O O O Si O O O O O O O O O Si O O O Si Si O O O Si O Si O O Si Si O O Hf Hf O O Hf O Hf O O O O Hf Hf O Hf O Hf O O Hf O O O O O Hf O Hf O O O O Hf O O O O Hf O O Hf O O Hf Hf O O Hf O Hf Hf O Hf O O O Hf O O O Hf O O O O O O Hf Hf O O Sm O Sm O Sm O O Sm O", "tags": "0101000011111101111111011001100100101110100001111000001000010100110100101212211221211221122211122111212111112212111122111222121212212212221212221111111111", "positions_angstrom": [[3.743, 9.258, 7.341], [4.938, 3.626, 11.074], [0.996, 9.025, 6.499], [4.26, 1.1, 10.749], [5.669, 6.847, 7.507], [3.729, 0.395, 7.554], [1.188, 6.043, 6.18], [9.689, 3.949, 5.948], [6.473, 10.108, 11.447], [2.486, 7.987, 12.387], [6.613, 4.284, 13.012], [8.765, 1.127, 9.42], [1.317, 7.35, 10.087], [1.363, 4.026, 10.952], [6.398, 7.084, 8.932], [7.993, 6.562, 13.298], [1.61, 9.259, 14.497], [6.792, 5.797, 12.436], [0.243, 4.505, 9.939], [8.755, 10.17, 10.109], [9.461, 1.245, 19.079], [2.544, 3.154, 10.262], [3.985, 4.706, 6.301], [0.357, 0.699, 12.521], [5.177, 0.437, 11.938], [5.349, 4.508, 5.375], [6.988, 3.467, 7.209], [9.214, 2.056, 10.717], [4.209, 10.009, 12.857], [10.188, 5.199, 8.614], [9.614, 4.097, 7.576], [8.885, 2.266, 13.412], [8.946, 6.193, 8.898], [3.477, 3.138, 6.54], [0.632, 3.24, 12.187], [4.702, 2.614, 8.621], [0.172, 3.286, 16.435], [9.205, 7.692, 13.134], [4.1, 2.613, 10.127], [4.295, 1.884, 7.237], [5.334, 3.393, 12.63], [2.595, 9.152, 6.191], [4.532, 5.652, 7.551], [8.241, 4.316, 5.243], [0.747, 9.041, 8.11], [1.917, 5.38, 11.777], [1.448, 7.009, 11.652], [7.93, 7.896, 10.711], [10.453, 7.077, 12.311], [8.18, 1.117, 6.205], [0.695, 7.567, 5.832], [9.844, 1.242, 8.214], [0.072, 10.287, 6.011], [0.232, 5.026, 5.362], [8.685, 9.162, 12.648], [2.716, 5.594, 5.776], [6.854, 4.629, 6.057], [5.634, 1.477, 6.424], [7.288, 1.22, 8.615], [5.63, 1.778, 12.793], [9.772, 1.103, 6.563], [7.918, 9.402, 11.231], [5.046, 8.304, 7.004], [3.22, 8.6, 8.734], [7.296, 5.51, 10.908], [7.667, 6.617, 9.792], [6.85, 6.189, 6.567], [1.737, 8.805, 9.42], [0.929, 5.877, 7.791], [10.278, 2.436, 5.764], [9.95, 1.996, 12.227], [7.044, 1.832, 7.119], [4.122, 3.593, 13.675], [3.004, 2.981, 20.744], [2.043, 10.126, 12.692], [1.755, 6.472, 22.331], [5.858, 4.727, 22.754], [9.475, 4.613, 19.133], [3.521, 9.979, 18.359], [0.609, 4.723, 22.757], [1.756, 2.975, 22.331], [4.16, 1.306, 19.12], [8.253, 2.974, 20.745], [3.911, 3.102, 16.682], [6.728, 0.567, 14.734], [9.667, 8.223, 21.227], [7.005, 2.975, 22.331], [3.98, 4.644, 18.929], [2.966, 2.831, 18.464], [0.611, 8.223, 22.751], [4.418, 8.227, 21.226], [5.532, 9.976, 20.941], [9.6, 6.614, 16.849], [5.557, 4.405, 16.972], [1.105, 3.263, 17.753], [0.61, 1.225, 22.754], [8.252, 6.478, 20.744], [6.234, 8.22, 15.123], [2.577, 6.442, 14.63], [1.346, 0.344, 15.819], [3.052, 4.728, 22.703], [6.511, 9.86, 16.245], [0.281, 6.471, 20.941], [7.93, 0.779, 17.003], [1.513, 6.266, 17.954], [10.474, 9.659, 16.777], [8.052, 2.03, 15.251], [0.03, 1.824, 15.65], [0.283, 2.975, 20.94], [3.002, 9.974, 20.743], [7.76, 8.628, 17.275], [9.668, 4.723, 21.228], [6.595, 3.535, 18.397], [9.04, 3.373, 16.726], [9.152, 9.939, 18.171], [7.047, 5.505, 16.227], [8.302, 1.228, 22.702], [1.754, 9.973, 22.328], [7.91, 7.124, 15.814], [2.556, 1.132, 14.325], [9.815, 8.272, 19.137], [9.668, 1.226, 21.227], [5.86, 1.225, 22.756], [7.004, 6.476, 22.33], [8.407, 2.971, 18.649], [3.052, 8.225, 22.701], [10.207, 6.386, 18.643], [3.052, 1.227, 22.696], [4.722, 10.439, 16.734], [8.299, 4.726, 22.699], [4.418, 4.726, 21.227], [9.574, 7.832, 14.682], [8.303, 8.226, 22.703], [8.252, 9.977, 20.745], [3.439, 6.645, 18.363], [5.532, 2.976, 20.942], [3.003, 6.476, 20.744], [5.861, 8.228, 22.754], [2.599, 8.535, 17.25], [0.279, 9.974, 20.941], [4.493, 6.149, 16.829], [4.42, 1.225, 21.225], [7.006, 9.976, 22.332], [5.531, 6.477, 20.94], [5.428, 6.602, 12.638], [1.057, 7.508, 15.891], [0.634, 4.429, 15.419], [4.236, 7.722, 13.956], [6.371, 3.012, 15.578], [4.585, 1.698, 15.065], [4.403, 8.271, 19.105], [2.244, 0.869, 17.502], [2.162, 4.488, 13.999], [1.75, 9.863, 10.632]]}, "structure_after_r2SCAN": {"cell_angstrom": [10.5, 10.5, 28.0], "elements": "Si O Si O Si O Si Si O O O Si O Si O O O Si O O O O Si O Si O O O O Si O O O O O O Si Si Si Si Si O O O O O Si O O O O O O O O O Si O O O Si Si O O O Si O Si O O Si Si O O Hf Hf O O Hf O Hf O O O O Hf Hf O Hf O Hf O O Hf O O O O O Hf O Hf O O O O Hf O O O O Hf O O Hf O O Hf Hf O O Hf O Hf Hf O Hf O O O Hf O O O Hf O O O O O O Hf Hf O O Sm O Sm O Sm O O Sm O", "tags": "0101000011111101111111011001100100101110100001111000001000010100110100101212211221211221122211122111212111112212111122111222121212212212221212221111111111", "positions_angstrom": [[3.743, 9.258, 7.341], [4.949, 3.539, 11.085], [0.996, 9.025, 6.499], [4.273, 1.029, 10.698], [5.669, 6.847, 7.507], [3.729, 0.395, 7.554], [1.188, 6.043, 6.18], [9.689, 3.949, 5.948], [6.452, 9.947, 11.327], [2.547, 7.891, 12.309], [6.736, 4.136, 12.937], [8.756, 1.059, 9.405], [1.313, 7.306, 10.054], [1.352, 3.945, 10.89], [6.398, 7.084, 8.932], [8.041, 6.417, 13.178], [1.674, 9.073, 14.437], [6.827, 5.65, 12.354], [0.212, 4.434, 9.906], [8.741, 10.074, 10.037], [9.565, 0.879, 18.979], [2.545, 3.078, 10.217], [3.985, 4.706, 6.301], [0.336, 0.556, 12.466], [5.217, 0.335, 11.85], [5.349, 4.508, 5.375], [6.988, 3.467, 7.209], [9.195, 1.962, 10.701], [4.246, 10.001, 12.852], [10.188, 5.199, 8.614], [9.614, 4.097, 7.576], [8.907, 2.152, 13.359], [8.946, 6.193, 8.898], [3.477, 3.138, 6.54], [0.646, 3.11, 12.108], [4.702, 2.614, 8.621], [0.17, 3.013, 16.383], [9.208, 7.594, 13.077], [4.107, 2.557, 10.124], [4.295, 1.884, 7.237], [5.455, 3.24, 12.601], [2.595, 9.152, 6.191], [4.532, 5.652, 7.551], [8.241, 4.316, 5.243], [0.747, 9.041, 8.11], [1.92, 5.286, 11.686], [1.485, 6.918, 11.613], [7.957, 7.781, 10.736], [10.5, 7.024, 12.284], [8.18, 1.117, 6.205], [0.695, 7.567, 5.832], [9.844, 1.242, 8.214], [0.072, 10.287, 6.011], [0.232, 5.026, 5.362], [8.692, 9.08, 12.613], [2.716, 5.594, 5.776], [6.854, 4.629, 6.057], [5.634, 1.477, 6.424], [7.288, 1.22, 8.615], [5.808, 1.632, 12.67], [9.772, 1.103, 6.563], [7.935, 9.305, 11.189], [5.046, 8.304, 7.004], [3.22, 8.6, 8.734], [7.276, 5.381, 10.803], [7.65, 6.555, 9.775], [6.85, 6.189, 6.567], [1.734, 8.765, 9.412], [0.929, 5.877, 7.791], [10.278, 2.436, 5.764], [9.961, 1.869, 12.182], [7.044, 1.832, 7.119], [4.278, 3.376, 13.682], [3.076, 2.573, 20.608], [2.06, 10.025, 12.666], [1.828, 6.065, 22.194], [5.931, 4.32, 22.618], [9.517, 4.177, 19.013], [3.573, 9.581, 18.263], [0.681, 4.316, 22.621], [1.828, 2.567, 22.194], [4.237, 0.912, 18.98], [8.326, 2.567, 20.608], [3.949, 2.758, 16.577], [6.867, 0.25, 14.645], [9.74, 7.815, 21.09], [7.078, 2.568, 22.195], [4.033, 4.275, 18.797], [3.028, 2.451, 18.351], [0.684, 7.816, 22.615], [4.49, 7.819, 21.09], [5.605, 9.569, 20.805], [9.555, 6.234, 16.749], [5.571, 4.085, 16.838], [1.156, 2.89, 17.652], [0.683, 0.818, 22.617], [8.325, 6.07, 20.608], [6.315, 7.984, 15.043], [2.54, 6.143, 14.461], [1.313, 0.104, 15.757], [3.124, 4.321, 22.566], [6.598, 9.591, 16.195], [0.354, 6.064, 20.805], [7.932, 0.54, 17.02], [1.498, 5.899, 17.892], [10.492, 9.406, 16.715], [8.111, 1.76, 15.183], [-0.012, 1.569, 15.56], [0.356, 2.568, 20.804], [3.074, 9.567, 20.607], [7.794, 8.32, 17.211], [9.741, 4.316, 21.091], [6.63, 3.274, 18.275], [9.046, 3.114, 16.66], [9.184, 9.585, 18.141], [6.975, 5.242, 16.016], [8.375, 0.821, 22.566], [1.827, 9.566, 22.192], [7.914, 6.838, 15.715], [2.448, 1.039, 14.213], [9.867, 7.885, 19.011], [9.741, 0.818, 21.09], [5.932, 0.818, 22.62], [7.076, 6.068, 22.193], [8.391, 2.557, 18.529], [3.125, 7.818, 22.565], [10.18, 5.978, 18.535], [3.124, 0.819, 22.56], [4.755, 10.033, 16.609], [8.372, 4.319, 22.563], [4.49, 4.319, 21.091], [9.538, 7.692, 14.635], [8.376, 7.818, 22.566], [8.324, 9.569, 20.609], [3.437, 6.267, 18.252], [5.604, 2.568, 20.806], [3.075, 6.068, 20.608], [5.933, 7.82, 22.617], [2.626, 8.149, 17.183], [0.352, 9.567, 20.804], [4.421, 5.796, 16.656], [4.492, 0.818, 21.089], [7.078, 9.568, 22.195], [5.604, 6.07, 20.803], [5.448, 6.411, 12.572], [1.041, 7.165, 15.805], [0.648, 4.187, 15.414], [4.242, 7.499, 14.003], [6.423, 2.709, 15.471], [4.631, 1.329, 14.924], [4.464, 7.873, 18.97], [2.319, 0.511, 17.384], [2.177, 4.096, 13.912], [1.767, 9.826, 10.608]]}, "notes_on_the_results": {"known_limit": "Where our DFT code holds a lanthanide's 4f shell in the core, it uses pslibrary's PAW files with an added f projector. That projector was set by agreement with VASP, so a repeat in VASP isn't wholly independent. "}, "run_times": ["melt and quench of 2 cells with the learned potential PET-MAD, 64 runs (154 atoms): 2,962 to 6,970 s each on 4 vCPUs (AMD EPYC).", "r²SCAN relaxation in our DFT code, 128 runs (154 atoms): 125 to 928 s each on 16 vCPUs (AMD EPYC, Intel Xeon).", "HSE06 single point in our DFT code, 4 runs (154 atoms): 391 to 704 s each on 16 vCPUs (AMD EPYC, Intel Xeon)."]}